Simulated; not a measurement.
{"formula": "Tl3Mn2PaSe6", "space_group": "C2/m", "property": "magnetic ordering temperature, exchange couplings and magnons", "method": {"name": "r²SCAN+rVV10 fit to collinear orders' energies, with a classical Monte Carlo", "program": "The DFT code and UppASD 6.0.2", "known_error": "On insulators in our tests, it came within a quarter of the measured ordering temperature for 8 of 17, and was mostly too high."}, "notes": ["The couplings are from the energies of collinear orders, with the relaxed crystal held. 15 runs were made, in cells of up to 24 atoms. The k-meshes have 16 to 30 points.", "The Curie–Weiss temperature is much rougher than an ordering temperature, and can have the wrong sign where couplings compete.", "With the same couplings, quantum spins S would have mean-field and Curie–Weiss temperatures (S + 1)/S times as large as these classical ones.", "For Cr, Mn, Fe and Ni, r²SCAN's couplings are about 1.2 to 2.2 times too strong (judging by Alaei et al., arXiv:2504.15764). Classical spins order too low, which partly hides that in the temperature.", "The values leave out spin–orbit coupling.", "The remaining notes are on the crystal's structure and ground state.", "Few compounds of Pa have been made, so a missing competing phase is likelier than usual.", "Without a U, the gap in r²SCAN+rVV10 of a compound with moments on an open d shell can be several times too narrow.", "With spin–orbit coupling a gap in r²SCAN+rVV10 is usually too narrow, so it needn't be nearer the real one than the gap without.", "r²SCAN+rVV10 can choose the wrong magnetic order, or give one to a crystal that really has none."], "caution": "Some of these results are doubtful; see the notes after them.", "values": {"neel_temperature_K": null}, "structure": {"cell": {"a": 6.828, "b": 11.83, "c": 8.087, "beta": 106.36}, "sites": [["Tl", "2a", 0, 0, 0], ["Tl", "4g", 0, 0.335, 0], ["Mn", "4h", 0, 0.1668, 0.5], ["Pa", "2d", 0, 0.5, 0.5], ["Se", "4i", 0.2272, 0, 0.6977], ["Se", "8j", 0.2352, 0.3309, 0.6981]], "relaxed_in": "r²SCAN+rVV10", "starting_structure": "a calculated one from the Alexandria database"}, "ground_state": {"method": "r²SCAN+rVV10", "program": "dft", "energy_above_hull_meV_per_atom": 0, "magnetic_order": "antiferromagnetic"}, "notes_on_the_results": {"notes": ["The fit is too poor for any of the figures below to be given as a value. Such a misfit comes from couplings of more than two spins, from orbitals that are filled differently in different orders, or from longer couplings than could be fitted.", "They are fitted to E = −Σ J e·e over pairs of unit vectors, so a positive J favours parallel spins. There are 6 couplings, out to 8.1 Å, which take in those of longer bonds. Of the couplings, 3 are too small to tell from none, and taken as none. The fit has no separate term for one bond within that reach, at 7.89 Å, so its coupling is either missing or taken in by others. The fit misses the energies by 1.3 meV per spin, where those energies span 14 meV per spin. The spins are Mn 5.0 μB, by the orders' net moments.", "The chief couplings in meV, each with the first atom's number of such neighbours and how their spins lie: Mn–Mn −3.08 (2 at 3.94 Å, opposed), −3.03 (1 at 3.94 Å, opposed), −3.35 (1 at 7.88 Å, opposed).", "All of one atom's couplings add up to: Mn +12.5 meV. In such a sum each counts as positive where it favours this order. In the model, parallel spins lie 13 meV per spin above this order, with the structure held.", "In the model this order is stable against every small turn, so no spiral, canting or other order lies lower.", "In a classical Monte Carlo (UppASD) it orders at 21 K, against 48 K in mean field. In one direction its order has next to no stiffness, since its layers or chains are hardly coupled or since couplings cancel, and a lone layer or chain of such spins never quite orders. So the Monte Carlo's figure is only an estimate: the temperature at which the order spreads across the finite sample that was simulated, or across one of its layers. Whether and where the real crystal orders would depend on its anisotropy and on quantum fluctuations, which are left out. The Curie–Weiss temperature is −48 K for these classical spins.", "Magnons, by UppASD's linear spin-wave theory without anisotropy: their band is 5.0 meV wide, and long waves travel at 3.2 km/s in the fastest direction. The long waves' speed in the slowest direction couldn't be settled.", "The remaining notes are on the crystal's structure and ground state.", "The ground state's band edges weren't searched for again with spin–orbit coupling, so its gap with that may be too wide."]}, "run_times": {"this_property": ["r²SCAN+rVV10 single point, 13 runs (24 atoms, spin-polarised): from 8 s (18 k-points) to 30 s (16 k-points) on 16 vCPUs, summing to 3.5 min.", "r²SCAN+rVV10 single point, 2 runs (12 atoms, 30 k-points, spin-polarised): 20 to 28 s each on 4 vCPUs (Intel Xeon).", "UppASD, classical Heisenberg Monte Carlo temperature scan with the model's ground state and spin waves (4 spins and 8 couplings per cell, supercells of some thousands of spins): 35 s on 16 vCPUs (AMD EPYC).", "Together these used 69 vCPU-minutes."]}}